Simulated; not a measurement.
{"formula": "Y6SnSe3S2", "space_group": "C2/m", "property": "optical response and colour of a metal", "method": {"name": "r²SCAN", "program": "dft", "known_error": "In our tests on 21 metals, its reflectance near 633 nm missed the measured one by 4 percentage points in the median, but by 19 to 28 in copper, TiN and AuAl₂, and in an earlier test by 38 in VN."}, "notes": ["The spectrum is that of independent particles, without local fields or spin–orbit coupling. The free electrons' damping isn't calculated, but taken as 0.1 eV. The transitions between bands are smeared by 0.1 eV, and their lifetimes, which would smooth peaks and dips, are left out.", "A reflectance is a flat surface's at normal incidence, and the colour is that of its mirror reflection in daylight. They and ε are means over polarisations. The film is free-standing and has that mean ε, and the sunlight is AM1.5G. The sphere is far smaller than the wavelength, and a value for a range is a mean over photon energy.", "The lowest plasmon is taken as the first energy at which ε₁ rises through zero with an ε₂ under 2, or under 5 if that zero is sharp. The strongest peak of energy loss can lie far higher. Over 8 eV ε₁ often grazes zero, so the plasmon can be many eV wide, and another zero could have counted. Its energy hasn't been tested against measurement."], "structure": {"cell": {"a": 17.868, "b": 4.07, "c": 8.208, "beta": 103.81}, "sites": [["Y", "4i", 0.1698, 0, 0.1039], ["Y", "4i", 0.1735, 0, 0.5725], ["Y", "4i", 0.4941, 0, 0.741], ["Sn", "2a", 0, 0, 0], ["Se", "2c", 0, 0, 0.5], ["Se", "4i", 0.3348, 0, 0.1683], ["S", "4i", 0.3321, 0, 0.6625]], "relaxed_in": "r²SCAN", "starting_structure": "a calculated one from the Alexandria database"}, "values": {"unscreened_plasma_energy_of_free_electrons_eV": 3.02, "least_unscreened_plasma_energy_over_polarisations_eV": 2.5, "polarisation_of_plasmon_and_onset": "in the direction in which the crystal conducts best", "lowest_plasmon_eV": 16.6, "interband_onset_eV": null, "reflectance_percent": {"450 nm": 27, "550 nm": 31, "633 nm": 36, "650 nm": 37}, "permittivity_at_633_nm": {"ε1": -0.49, "ε2": 6.5}, "interband_ε2": {"0.5 eV": 71, "0.75 eV": 28, "1 eV": 16, "1.25 eV": 11, "1.5 eV": 7.2, "2 eV": 6.4, "3 eV": 5.2, "5 eV": 6.8}, "plasmonic_quality_−ε1/ε2_at_633_nm": 0.08, "colour_CIELAB": {"L*": 63, "a*": 3, "b*": 7, "C*": 8}, "sunlight_absorbed_by_an_opaque_piece_percent": 50, "daylight_through_a_10_nm_film_percent": 56, "width_of_hyperbolic_range_eV": 0.0, "absorption_of_a_small_sphere_in_water_um2_per_um3": {"400 to 700 nm": 27, "700 to 1350 nm": 14}, "mean_interband_ε2_from_800_to_2500_nm": 22}, "ground_state": {"method": "r²SCAN", "program": "dft", "energy_above_hull_meV_per_atom": 44, "magnetic_order": "none"}, "notes_on_the_results": {"notes": ["The free electrons' plasma energy is 3.02 eV (3.8 along b, 2.6 at 37° from c and 2.5 at 23° from a). The plasmon is given for light polarised in the direction in which the crystal conducts best. That polarisation's ε₁ first rises through zero at 2.20 eV, but with an ε₂ of 5.1 that is too damped to count as a plasmon. The lowest zero that is sharp, or has little loss, is the plasmon at 16.60 eV.", "For light polarised in the direction in which the crystal conducts best, the ε₂ of the transitions between bands is already over 1 at 0.3 eV, the lowest energy that is looked at, so no onset is given. A clear window, in which it stays under 1 just above the plasmon, is looked for only where the plasmon lies under 5 eV.", "At 633 nm, by axis, ε is −1.3 + 8.7i along c, −0.94 + 5.4i along b and 0.79 + 5.3i perpendicular to the bc plane. Depending on the polarisation, the reflectance runs from 29 to 43%, a contrast of 15 points by the unrounded values.", "Between 0.5 and 5 eV, a small sphere of it in water absorbs with its most prominent peak at 3.40 eV, where its cross-section for each volume is 32 μm² per μm³ and ε is 1.4 + 4.6i for the polarisation that absorbs most. The sphere's plasmon needs ε₁ near −3.5 and a small ε₂.", "From 1.86 eV to 2.23 eV, ε₁ is negative for one polarisation and positive for another, and that is the widest of several such stretches. But to count as hyperbolic it has to be larger in size than ε₂ in both, and no such range is 0.05 eV wide. Within that stretch it comes nearest at 1.97 eV, where ε is −0.88 + 5.4i along b and 0.85 + 5.4i perpendicular to the bc plane."]}, "run_times": {"this_property": ["r²SCAN single point with independent-particle optics (12 atoms, 240 k-points, 120-point k-mesh for the optics, 182 bands, k·p interpolation between the k-points): 54 s on 16 vCPUs (AMD EPYC)."]}}